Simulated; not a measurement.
{"material": "amorphous Ca₂Nb₂O₇ on 4H-SiC", "family": "amorphous insulators on GaN and silicon carbide", "design": {"channel": "4H-SiC", "host": "Nb", "guest": "Ca", "share": 0.5, "nitrogen": 0}, "what": "one periodic stack of amorphous Ca₂Nb₂O₇ and 4H-SiC(0001), with two interfaces", "formula": "Ca18Nb18C120H24O75Si120", "method": "Quenched from the melt with the learned potential PET-MAD, and partly relaxed in r²SCAN with the channel's inner planes held. The barriers use this stack's line-up, HSE06 edges for the channel, and dielectric-dependent PBE0 edges for the vibrating glass. The channel is two mirrored halves, whose backs are capped with hydrogen and face each other across a gap.", "check_against_measurements": {"summary": "Barriers for holes were compared with 18 photoemission values from three groups, mostly of simple oxides on GaN. A change of insulator within one group's values was 0.63 eV off, against 1.03 eV for predicting no change, but among the metal oxides alone it was hardly better than predicting no change. Barriers for electrons failed the same check (1.6 eV off, no better than no change), and oxynitrides, the interface's own dipole and the other properties are unchecked.", "properties": {"barrier for holes": {"bar": "missed, with an error in a change of 0.63 eV, where 0.5 was allowed and predicting no change gives 1.03", "least_change_taken_as_resolved": "0.65 eV"}}, "failed": {"barrier for electrons": "an error in a change of 1.63 eV, against a bar of 0.50 and 1.60 for predicting no change"}}, "known_limit": "Against 12 measured cases on GaN and SiC, ten of this method's conduction edges were within about 0.8 eV, as often high as low. MgO's was about 3 eV too low, and that of an oxide of Al and Ti 1.5 eV too high. So a change in the barrier for electrons between insulators was no better than predicting none.", "caveats": ["By our own rule, a cell is partly crystallised if its cations' strongest Bragg peak is over half a perfect crystal's. Glassy ones have 0.15 to 0.4 of it, and some lie between.", "The hybrid's gaps of these glasses can miss those of real films by about 2 eV either way. Silica's is 9.9 eV against a measured 8.9 (Afanas'ev and Stesmans, 2000), and MgO's barriers on GaN are 2.3 eV for holes and 0.1 for electrons, against a measured 1.2 and 2.8 (Supardan and colleagues, 2019)."], "quench_ps": 13.8, "partly_crystallised": false, "strongest_bragg_peak_of_the_cations": 0.276, "barriers_ev": {"electrons": -0.261, "holes": 3.127}, "r2scan_gap_at_one_k_point_ev": 1.033, "largest_force_left_ev_angstrom": 0.121, "structure_from_learned_potential": {"lattice_angstrom": [[9.228, 5.328, 0.0], [-9.228, 5.328, 0.0], [0.0, 0.0, 49.19]], "sites_fractional": [["Si", 0.0073, 0.4991, 0.5584], ["Si", 0.1702, 0.8346, 0.5567], ["Si", 0.9959, 0.9955, 0.5589], ["Si", 0.165, 0.3301, 0.5556], ["Si", 0.3326, 0.6649, 0.5569], ["Si", 0.3335, 0.1711, 0.5563], ["Si", 0.5011, 0.5015, 0.557], ["Si", 0.6653, 0.8394, 0.5585], ["Si", 0.4975, 0.9992, 0.5572], ["Si", 0.6594, 0.3316, 0.5576], ["Si", 0.8354, 0.6652, 0.5588], ["Si", 0.8309, 0.1668, 0.5567], ["C", 0.1681, 0.6668, 0.5442], ["C", 0.3343, 0.0032, 0.5442], ["C", 0.1631, 0.1632, 0.5443], ["C", 0.3329, 0.4995, 0.5442], ["C", 0.4974, 0.8327, 0.5445], ["C", 0.4995, 0.3358, 0.5433], ["C", 0.6687, 0.6707, 0.5457], ["C", 0.8327, 0.0009, 0.5446], ["C", 0.6633, 0.1665, 0.5447], ["C", 0.8341, 0.4964, 0.546], ["C", 0.0008, 0.8317, 0.545], ["C", 0.9992, 0.3316, 0.5441], ["Si", 0.1666, 0.6666, 0.506], ["Si", 0.3336, 0.0006, 0.5059], ["Si", 0.1655, 0.1655, 0.506], ["Si", 0.3335, 0.5002, 0.5058], ["Si", 0.4995, 0.8331, 0.5061], ["Si", 0.5002, 0.3339, 0.5056], ["Si", 0.6674, 0.6678, 0.5068], ["Si", 0.8334, 0.9999, 0.5063], ["Si", 0.6658, 0.1667, 0.5061], ["Si", 0.8335, 0.4994, 0.5068], ["Si", 0.9998, 0.8329, 0.5065], ["Si", 0.9995, 0.3329, 0.5059], ["C", 0.1667, 0.5, 0.4932], ["C", 0.3333, 0.8333, 0.4932], ["C", 0.1667, 1.0, 0.4932], ["C", 0.3333, 0.3333, 0.4932], ["C", 0.5, 0.6667, 0.4932], ["C", 0.5, 0.1667, 0.4932], ["C", 0.6667, 0.5, 0.4932], ["C", 0.8333, 0.8333, 0.4932], ["C", 0.6667, 1.0, 0.4932], ["C", 0.8333, 0.3333, 0.4932], ["C", 0.0, 0.6667, 0.4932], ["C", 0.0, 0.1667, 0.4932], ["Si", 0.1667, 0.5, 0.4547], ["Si", 0.3333, 0.8333, 0.4547], ["Si", 0.1667, 1.0, 0.4547], ["Si", 0.3333, 0.3333, 0.4547], ["Si", 0.5, 0.6667, 0.4547], ["Si", 0.5, 0.1667, 0.4547], ["Si", 0.6667, 0.5, 0.4547], ["Si", 0.8333, 0.8333, 0.4547], ["Si", 0.6667, 1.0, 0.4547], ["Si", 0.8333, 0.3333, 0.4547], ["Si", 0.0, 0.6667, 0.4547], ["Si", 0.0, 0.1667, 0.4547], ["C", 0.1667, 0.6667, 0.4419], ["C", 0.3333, 0.0, 0.4419], ["C", 0.1667, 0.1667, 0.4419], ["C", 0.3333, 0.5, 0.4419], ["C", 0.5, 0.8333, 0.4419], ["C", 0.5, 0.3333, 0.4419], ["C", 0.6667, 0.6667, 0.4419], ["C", 0.8333, 0.0, 0.4419], ["C", 0.6667, 0.1667, 0.4419], ["C", 0.8333, 0.5, 0.4419], ["C", 0.0, 0.8333, 0.4419], ["C", 0.0, 0.3333, 0.4419], ["Si", 0.1667, 0.6667, 0.4035], ["Si", 0.3333, 0.0, 0.4035], ["Si", 0.1667, 0.1667, 0.4035], ["Si", 0.3333, 0.5, 0.4035], ["Si", 0.5, 0.8333, 0.4035], ["Si", 0.5, 0.3333, 0.4035], ["Si", 0.6667, 0.6667, 0.4035], ["Si", 0.8333, 0.0, 0.4035], ["Si", 0.6667, 0.1667, 0.4035], ["Si", 0.8333, 0.5, 0.4035], ["Si", 0.0, 0.8333, 0.4035], ["Si", 0.0, 0.3333, 0.4035], ["C", 1.0, 0.5, 0.3909], ["C", 0.1667, 0.8333, 0.3909], ["C", 0.0, 0.0, 0.3909], ["C", 0.1667, 0.3333, 0.3909], ["C", 0.3333, 0.6667, 0.3909], ["C", 0.3333, 0.1667, 0.3909], ["C", 0.5, 0.5, 0.3909], ["C", 0.6667, 0.8333, 0.3909], ["C", 0.5, 1.0, 0.3909], ["C", 0.6667, 0.3333, 0.3909], ["C", 0.8333, 0.6667, 0.3909], ["C", 0.8333, 0.1667, 0.3909], ["Si", 1.0, 0.5, 0.3524], ["Si", 0.1667, 0.8333, 0.3524], ["Si", 0.0, 0.0, 0.3524], ["Si", 0.1667, 0.3333, 0.3524], ["Si", 0.3333, 0.6667, 0.3524], ["Si", 0.3333, 0.1667, 0.3524], ["Si", 0.5, 0.5, 0.3524], ["Si", 0.6667, 0.8333, 0.3524], ["Si", 0.5, 1.0, 0.3524], ["Si", 0.6667, 0.3333, 0.3524], ["Si", 0.8333, 0.6667, 0.3524], ["Si", 0.8333, 0.1667, 0.3524], ["C", 0.1667, 0.6667, 0.3395], ["C", 0.3333, 0.0, 0.3395], ["C", 0.1667, 0.1667, 0.3395], ["C", 0.3333, 0.5, 0.3395], ["C", 0.5, 0.8333, 0.3395], ["C", 0.5, 0.3333, 0.3395], ["C", 0.6667, 0.6667, 0.3395], ["C", 0.8333, 0.0, 0.3395], ["C", 0.6667, 0.1667, 0.3395], ["C", 0.8333, 0.5, 0.3395], ["C", 0.0, 0.8333, 0.3395], ["C", 0.0, 0.3333, 0.3395], ["H", 0.1667, 0.6667, 0.3178], ["H", 0.3333, 0.0, 0.3178], ["H", 0.1667, 0.1667, 0.3178], ["H", 0.3333, 0.5, 0.3178], ["H", 0.5, 0.8333, 0.3178], ["H", 0.5, 0.3333, 0.3178], ["H", 0.6667, 0.6667, 0.3178], ["H", 0.8333, 0.0, 0.3178], ["H", 0.6667, 0.1667, 0.3178], ["H", 0.8333, 0.5, 0.3178], ["H", 0.0, 0.8333, 0.3178], ["H", 0.0, 0.3333, 0.3178], ["Si", 0.0002, 0.502, 0.9975], ["Si", 0.1717, 0.8404, 0.9982], ["Si", 0.9997, 0.9989, 0.0079], ["Si", 0.1644, 0.3324, 0.9984], ["Si", 0.3356, 0.6737, 0.9998], ["Si", 0.336, 0.1691, 0.0008], ["Si", 0.4953, 0.5012, 0.9974], ["Si", 0.6616, 0.8324, 0.9983], ["Si", 0.5018, 0.0045, 0.9997], ["Si", 0.6672, 0.3359, 0.9991], ["Si", 0.8283, 0.6644, 0.9967], ["Si", 0.8378, 0.1675, 0.9984], ["C", 0.1668, 0.6705, 0.0116], ["C", 0.3352, 0.0026, 0.0131], ["C", 0.1667, 0.1677, 0.0131], ["C", 0.3301, 0.5018, 0.0117], ["C", 0.5014, 0.8373, 0.013], ["C", 0.5001, 0.3368, 0.0126], ["C", 0.6648, 0.6682, 0.0111], ["C", 0.8311, 0.9979, 0.0124], ["C", 0.6701, 0.1687, 0.012], ["C", 0.8347, 0.5031, 0.0118], ["C", 0.9994, 0.8312, 0.0119], ["C", 0.0004, 0.3352, 0.012], ["Si", 0.1666, 0.667, 0.0503], ["Si", 0.3342, 0.0002, 0.0511], ["Si", 0.1675, 0.1679, 0.052], ["Si", 0.3327, 0.5006, 0.0504], ["Si", 0.5001, 0.8336, 0.0511], ["Si", 0.5007, 0.3345, 0.0507], ["Si", 0.6658, 0.6662, 0.05], ["Si", 0.8317, 0.9994, 0.0516], ["Si", 0.6676, 0.1676, 0.0505], ["Si", 0.8334, 0.5004, 0.0502], ["Si", 0.9996, 0.8313, 0.0513], ["Si", 0.9999, 0.3346, 0.0504], ["C", 0.1667, 0.5, 0.0639], ["C", 0.3333, 0.8333, 0.0639], ["C", 0.1667, 1.0, 0.0639], ["C", 0.3333, 0.3333, 0.0639], ["C", 0.5, 0.6667, 0.0639], ["C", 0.5, 0.1667, 0.0639], ["C", 0.6667, 0.5, 0.0639], ["C", 0.8333, 0.8333, 0.0639], ["C", 0.6667, 1.0, 0.0639], ["C", 0.8333, 0.3333, 0.0639], ["C", 0.0, 0.6667, 0.0639], ["C", 0.0, 0.1667, 0.0639], ["Si", 0.1667, 0.5, 0.1024], ["Si", 0.3333, 0.8333, 0.1024], ["Si", 0.1667, 1.0, 0.1024], ["Si", 0.3333, 0.3333, 0.1024], ["Si", 0.5, 0.6667, 0.1024], ["Si", 0.5, 0.1667, 0.1024], ["Si", 0.6667, 0.5, 0.1024], ["Si", 0.8333, 0.8333, 0.1024], ["Si", 0.6667, 1.0, 0.1024], ["Si", 0.8333, 0.3333, 0.1024], ["Si", 0.0, 0.6667, 0.1024], ["Si", 0.0, 0.1667, 0.1024], ["C", 0.1667, 0.6667, 0.1152], ["C", 0.3333, 0.0, 0.1152], ["C", 0.1667, 0.1667, 0.1152], ["C", 0.3333, 0.5, 0.1152], ["C", 0.5, 0.8333, 0.1152], ["C", 0.5, 0.3333, 0.1152], ["C", 0.6667, 0.6667, 0.1152], ["C", 0.8333, 0.0, 0.1152], ["C", 0.6667, 0.1667, 0.1152], ["C", 0.8333, 0.5, 0.1152], ["C", 0.0, 0.8333, 0.1152], ["C", 0.0, 0.3333, 0.1152], ["Si", 0.1667, 0.6667, 0.1536], ["Si", 0.3333, 0.0, 0.1536], ["Si", 0.1667, 0.1667, 0.1536], ["Si", 0.3333, 0.5, 0.1536], ["Si", 0.5, 0.8333, 0.1536], ["Si", 0.5, 0.3333, 0.1536], ["Si", 0.6667, 0.6667, 0.1536], ["Si", 0.8333, 0.0, 0.1536], ["Si", 0.6667, 0.1667, 0.1536], ["Si", 0.8333, 0.5, 0.1536], ["Si", 0.0, 0.8333, 0.1536], ["Si", 0.0, 0.3333, 0.1536], ["C", 1.0, 0.5, 0.1662], ["C", 0.1667, 0.8333, 0.1662], ["C", 0.0, 0.0, 0.1662], ["C", 0.1667, 0.3333, 0.1662], ["C", 0.3333, 0.6667, 0.1662], ["C", 0.3333, 0.1667, 0.1662], ["C", 0.5, 0.5, 0.1662], ["C", 0.6667, 0.8333, 0.1662], ["C", 0.5, 1.0, 0.1662], ["C", 0.6667, 0.3333, 0.1662], ["C", 0.8333, 0.6667, 0.1662], ["C", 0.8333, 0.1667, 0.1662], ["Si", 1.0, 0.5, 0.2047], ["Si", 0.1667, 0.8333, 0.2047], ["Si", 0.0, 0.0, 0.2047], ["Si", 0.1667, 0.3333, 0.2047], ["Si", 0.3333, 0.6667, 0.2047], ["Si", 0.3333, 0.1667, 0.2047], ["Si", 0.5, 0.5, 0.2047], ["Si", 0.6667, 0.8333, 0.2047], ["Si", 0.5, 1.0, 0.2047], ["Si", 0.6667, 0.3333, 0.2047], ["Si", 0.8333, 0.6667, 0.2047], ["Si", 0.8333, 0.1667, 0.2047], ["C", 0.1667, 0.6667, 0.2176], ["C", 0.3333, 0.0, 0.2176], ["C", 0.1667, 0.1667, 0.2176], ["C", 0.3333, 0.5, 0.2176], ["C", 0.5, 0.8333, 0.2176], ["C", 0.5, 0.3333, 0.2176], ["C", 0.6667, 0.6667, 0.2176], ["C", 0.8333, 0.0, 0.2176], ["C", 0.6667, 0.1667, 0.2176], ["C", 0.8333, 0.5, 0.2176], ["C", 0.0, 0.8333, 0.2176], ["C", 0.0, 0.3333, 0.2176], ["H", 0.1667, 0.6667, 0.2393], ["H", 0.3333, 0.0, 0.2393], ["H", 0.1667, 0.1667, 0.2393], ["H", 0.3333, 0.5, 0.2393], ["H", 0.5, 0.8333, 0.2393], ["H", 0.5, 0.3333, 0.2393], ["H", 0.6667, 0.6667, 0.2393], ["H", 0.8333, 0.0, 0.2393], ["H", 0.6667, 0.1667, 0.2393], ["H", 0.8333, 0.5, 0.2393], ["H", 0.0, 0.8333, 0.2393], ["H", 0.0, 0.3333, 0.2393], ["Ca", 0.9079, 0.1881, 0.6727], ["O", 0.838, 0.6569, 0.5916], ["O", 0.6408, 0.0401, 0.8071], ["O", 0.9896, 0.9829, 0.5915], ["O", 0.4941, 0.0012, 0.9662], ["Ca", 0.7657, 0.7787, 0.6183], ["Nb", 0.8055, 0.5633, 0.879], ["O", 0.8311, 0.6681, 0.9641], ["O", 0.6148, 0.5245, 0.8808], ["O", 0.2087, 0.145, 0.7434], ["O", 0.1272, 0.6034, 0.9031], ["O", 0.4661, 0.8117, 0.7333], ["Nb", 0.3203, 0.6667, 0.7981], ["O", 0.3003, 0.5593, 0.7642], ["O", 0.5387, 0.2266, 0.7574], ["O", 0.919, 0.9142, 0.6855], ["Nb", 0.089, 0.5624, 0.6692], ["O", 0.9565, 0.5927, 0.6534], ["O", 0.8027, 0.9229, 0.836], ["O", 0.2371, 0.885, 0.64], ["O", 0.117, 0.6611, 0.7461], ["O", 0.5049, 0.9314, 0.6386], ["O", 0.634, 0.3278, 0.5913], ["O", 0.3507, 0.6982, 0.966], ["O", 0.1651, 0.8269, 0.8509], ["Ca", 0.845, 0.4727, 0.6139], ["O", 0.2583, 0.6495, 0.6396], ["O", 0.3128, 0.9676, 0.7425], ["O", 0.1589, 0.3126, 0.9659], ["O", 0.8146, 0.1682, 0.59], ["O", 0.7388, 0.2195, 0.6419], ["Ca", 0.4427, 0.5804, 0.873], ["Nb", 0.7441, 0.0461, 0.8847], ["Nb", 0.4904, 0.347, 0.6171], ["O", 0.6343, 0.6944, 0.7101], ["Ca", 0.3222, 0.8016, 0.8816], ["O", 0.4506, 0.7134, 0.9118], ["Nb", 0.0336, 0.4258, 0.8842], ["O", 0.9489, 0.5153, 0.8568], ["O", 0.8095, 0.0041, 0.6387], ["Ca", 0.9772, 0.9126, 0.865], ["O", 0.4952, 0.9895, 0.591], ["Ca", 0.7275, 0.3712, 0.6754], ["O", 0.0067, 0.8599, 0.7386], ["O", 0.3266, 0.1643, 0.968], ["Ca", 0.0088, 0.693, 0.9367], ["O", 0.4854, 0.5025, 0.9651], ["O", 0.4347, 0.3996, 0.728], ["Ca", 0.4034, 0.0223, 0.6722], ["Ca", 0.4621, 0.5108, 0.6803], ["Ca", 0.5416, 0.6406, 0.7512], ["O", 0.6675, 0.336, 0.9665], ["Ca", 0.1982, 0.347, 0.7384], ["O", 0.9146, 0.7365, 0.8955], ["Nb", 0.3323, 0.8303, 0.6169], ["O", 0.8864, 0.0063, 0.8936], ["O", 0.0565, 0.7923, 0.7951], ["O", 0.6417, 0.4582, 0.6413], ["O", 0.1278, 0.5807, 0.8113], ["Ca", 0.0145, 0.1217, 0.9371], ["O", 0.3391, 0.1879, 0.5892], ["Nb", 0.6942, 0.0568, 0.62], ["Nb", 0.2819, 0.6849, 0.7244], ["Nb", 0.4179, 0.2129, 0.731], ["O", 0.0089, 0.5049, 0.9642], ["Nb", 0.0346, 0.6827, 0.8298], ["O", 0.0327, 0.4974, 0.591], ["O", 0.6427, 0.8438, 0.9649], ["O", 0.1983, 0.8444, 0.5897], ["O", 0.8351, 0.2332, 0.8725], ["O", 0.6902, 0.9984, 0.6907], ["Nb", 0.1387, 0.8346, 0.7597], ["O", 0.3481, 0.4264, 0.6348], ["O", 0.8123, 0.4509, 0.9071], ["O", 0.013, 0.3138, 0.9153], ["O", 0.1761, 0.8587, 0.9656], ["O", 0.1953, 0.4435, 0.8683], ["O", 0.8654, 0.683, 0.8407], ["O", 0.3587, 0.8963, 0.9222], ["Nb", 0.3248, 0.052, 0.9371], ["O", 0.4128, 0.6975, 0.8337], ["Nb", 0.0761, 0.0281, 0.7123], ["O", 0.17, 0.3384, 0.5892], ["Ca", 0.7864, 0.2724, 0.9386], ["O", 0.3267, 0.6586, 0.5913], ["O", 0.0714, 0.3932, 0.6448], ["Nb", 0.4975, 0.8474, 0.9408], ["O", 0.8502, 0.1514, 0.9661], ["O", 0.6622, 0.8618, 0.5912], ["O", 0.0416, 0.1824, 0.7084], ["O", 0.325, 0.8301, 0.7862], ["O", 0.2763, 0.5304, 0.7056], ["Ca", 0.1741, 0.0305, 0.6182], ["Ca", 0.5966, 0.4411, 0.9363], ["O", 0.498, 0.4933, 0.59], ["Nb", 0.7138, 0.8426, 0.6847], ["O", 0.9558, 0.4145, 0.6911], ["Ca", 0.5288, 0.0097, 0.7665], ["O", 0.1588, 0.0213, 0.9198], ["O", 0.3976, 0.1904, 0.6398], ["O", 0.5767, 0.915, 0.8632], ["O", 0.2334, 0.0665, 0.6926], ["O", 0.2179, 0.737, 0.6919], ["O", 0.5275, 0.2244, 0.6994], ["Ca", 0.1988, 0.5021, 0.9411], ["O", 0.5529, 0.762, 0.7903], ["Nb", 0.2204, 0.4721, 0.6177], ["Nb", 0.6256, 0.8847, 0.824], ["O", 0.6137, 0.7185, 0.6563], ["O", 0.4692, 0.2039, 0.9193], ["O", 0.6582, 0.0291, 0.9184]]}, "structure_after_r2scan": {"lattice_angstrom": [[9.228, 5.328, 0.0], [-9.228, 5.328, 0.0], [0.0, 0.0, 49.19]], "sites_fractional": [["Si", 0.0087, 0.4997, 0.5583], ["Si", 0.1704, 0.8346, 0.5566], ["Si", 0.9963, 0.9959, 0.5586], ["Si", 0.1658, 0.3301, 0.5556], ["Si", 0.3337, 0.6656, 0.5565], ["Si", 0.335, 0.171, 0.5558], ["Si", 0.5012, 0.5021, 0.5564], ["Si", 0.6664, 0.8405, 0.5587], ["Si", 0.4983, 0.9998, 0.557], ["Si", 0.6597, 0.3315, 0.5572], ["Si", 0.8357, 0.6659, 0.5586], ["Si", 0.8316, 0.168, 0.557], ["C", 0.1687, 0.6674, 0.5442], ["C", 0.3347, 0.0028, 0.5442], ["C", 0.1641, 0.1634, 0.5445], ["C", 0.333, 0.4996, 0.5441], ["C", 0.4987, 0.8334, 0.5446], ["C", 0.5002, 0.3364, 0.5431], ["C", 0.6691, 0.6715, 0.5458], ["C", 0.8333, 0.002, 0.5449], ["C", 0.6642, 0.1668, 0.5448], ["C", 0.8349, 0.4971, 0.5462], ["C", 0.0012, 0.832, 0.545], ["C", 0.9999, 0.3317, 0.5443], ["Si", 0.1667, 0.6666, 0.5059], ["Si", 0.3336, 0.0004, 0.5058], ["Si", 0.1655, 0.1654, 0.506], ["Si", 0.3334, 0.5001, 0.5057], ["Si", 0.4998, 0.8332, 0.5061], ["Si", 0.5003, 0.334, 0.5054], ["Si", 0.6675, 0.6681, 0.5067], ["Si", 0.8334, 0.0002, 0.5064], ["Si", 0.6659, 0.1666, 0.5061], ["Si", 0.8338, 0.4993, 0.5068], ["Si", 0.0001, 0.833, 0.5064], ["Si", 0.9995, 0.3327, 0.5059], ["C", 0.1667, 0.5, 0.4932], ["C", 0.3333, 0.8333, 0.4932], ["C", 0.1667, 1.0, 0.4932], ["C", 0.3333, 0.3333, 0.4932], ["C", 0.5, 0.6667, 0.4932], ["C", 0.5, 0.1667, 0.4932], ["C", 0.6667, 0.5, 0.4932], ["C", 0.8333, 0.8333, 0.4932], ["C", 0.6667, 1.0, 0.4932], ["C", 0.8333, 0.3333, 0.4932], ["C", 0.0, 0.6667, 0.4932], ["C", 0.0, 0.1667, 0.4932], ["Si", 0.1667, 0.5, 0.4547], ["Si", 0.3333, 0.8333, 0.4547], ["Si", 0.1667, 1.0, 0.4547], ["Si", 0.3333, 0.3333, 0.4547], ["Si", 0.5, 0.6667, 0.4547], ["Si", 0.5, 0.1667, 0.4547], ["Si", 0.6667, 0.5, 0.4547], ["Si", 0.8333, 0.8333, 0.4547], ["Si", 0.6667, 1.0, 0.4547], ["Si", 0.8333, 0.3333, 0.4547], ["Si", 0.0, 0.6667, 0.4547], ["Si", 0.0, 0.1667, 0.4547], ["C", 0.1667, 0.6667, 0.4419], ["C", 0.3333, 0.0, 0.4419], ["C", 0.1667, 0.1667, 0.4419], ["C", 0.3333, 0.5, 0.4419], ["C", 0.5, 0.8333, 0.4419], ["C", 0.5, 0.3333, 0.4419], ["C", 0.6667, 0.6667, 0.4419], ["C", 0.8333, 0.0, 0.4419], ["C", 0.6667, 0.1667, 0.4419], ["C", 0.8333, 0.5, 0.4419], ["C", 0.0, 0.8333, 0.4419], ["C", 0.0, 0.3333, 0.4419], ["Si", 0.1667, 0.6667, 0.4035], ["Si", 0.3333, 0.0, 0.4035], ["Si", 0.1667, 0.1667, 0.4035], ["Si", 0.3333, 0.5, 0.4035], ["Si", 0.5, 0.8333, 0.4035], ["Si", 0.5, 0.3333, 0.4035], ["Si", 0.6667, 0.6667, 0.4035], ["Si", 0.8333, 0.0, 0.4035], ["Si", 0.6667, 0.1667, 0.4035], ["Si", 0.8333, 0.5, 0.4035], ["Si", 0.0, 0.8333, 0.4035], ["Si", 0.0, 0.3333, 0.4035], ["C", 1.0, 0.5, 0.3909], ["C", 0.1667, 0.8333, 0.3909], ["C", 0.0, 0.0, 0.3909], ["C", 0.1667, 0.3333, 0.3909], ["C", 0.3333, 0.6667, 0.3909], ["C", 0.3333, 0.1667, 0.3909], ["C", 0.5, 0.5, 0.3909], ["C", 0.6667, 0.8333, 0.3909], ["C", 0.5, 1.0, 0.3909], ["C", 0.6667, 0.3333, 0.3909], ["C", 0.8333, 0.6667, 0.3909], ["C", 0.8333, 0.1667, 0.3909], ["Si", 1.0, 0.5, 0.3524], ["Si", 0.1667, 0.8333, 0.3524], ["Si", 0.0, 0.0, 0.3524], ["Si", 0.1667, 0.3333, 0.3524], ["Si", 0.3333, 0.6667, 0.3524], ["Si", 0.3333, 0.1667, 0.3524], ["Si", 0.5, 0.5, 0.3524], ["Si", 0.6667, 0.8333, 0.3524], ["Si", 0.5, 1.0, 0.3524], ["Si", 0.6667, 0.3333, 0.3524], ["Si", 0.8333, 0.6667, 0.3524], ["Si", 0.8333, 0.1667, 0.3524], ["C", 0.1667, 0.6667, 0.3395], ["C", 0.3333, 0.0, 0.3395], ["C", 0.1667, 0.1667, 0.3395], ["C", 0.3333, 0.5, 0.3395], ["C", 0.5, 0.8333, 0.3395], ["C", 0.5, 0.3333, 0.3395], ["C", 0.6667, 0.6667, 0.3395], ["C", 0.8333, 0.0, 0.3395], ["C", 0.6667, 0.1667, 0.3395], ["C", 0.8333, 0.5, 0.3395], ["C", 0.0, 0.8333, 0.3395], ["C", 0.0, 0.3333, 0.3395], ["H", 0.1667, 0.6667, 0.3178], ["H", 0.3333, 0.0, 0.3178], ["H", 0.1667, 0.1667, 0.3178], ["H", 0.3333, 0.5, 0.3178], ["H", 0.5, 0.8333, 0.3178], ["H", 0.5, 0.3333, 0.3178], ["H", 0.6667, 0.6667, 0.3178], ["H", 0.8333, 0.0, 0.3178], ["H", 0.6667, 0.1667, 0.3178], ["H", 0.8333, 0.5, 0.3178], ["H", 0.0, 0.8333, 0.3178], ["H", 0.0, 0.3333, 0.3178], ["Si", 0.0016, 0.5008, 0.9987], ["Si", 0.1711, 0.8371, 0.9989], ["Si", 0.9995, 0.9972, 0.0079], ["Si", 0.1621, 0.3284, 0.9992], ["Si", 0.3344, 0.6701, 0.0006], ["Si", 0.3349, 0.1656, 0.0006], ["Si", 0.4938, 0.4979, 0.9981], ["Si", 0.6615, 0.8295, 0.9991], ["Si", 0.5015, 0.0011, 0.9996], ["Si", 0.6675, 0.3337, 0.9997], ["Si", 0.8271, 0.6609, 0.9978], ["Si", 0.834, 0.1673, 0.9989], ["C", 0.1673, 0.6692, 0.0123], ["C", 0.3353, 0.0003, 0.013], ["C", 0.1671, 0.1654, 0.0134], ["C", 0.3287, 0.4986, 0.012], ["C", 0.5009, 0.835, 0.0131], ["C", 0.4991, 0.3339, 0.0124], ["C", 0.6639, 0.6652, 0.0116], ["C", 0.8311, 0.9972, 0.0121], ["C", 0.6674, 0.166, 0.0124], ["C", 0.8345, 0.5005, 0.0123], ["C", 0.9984, 0.8292, 0.0118], ["C", 0.9989, 0.3325, 0.0124], ["Si", 0.167, 0.6671, 0.0507], ["Si", 0.3345, 0.9998, 0.0511], ["Si", 0.1675, 0.1674, 0.0521], ["Si", 0.3321, 0.4998, 0.0505], ["Si", 0.4999, 0.8333, 0.0511], ["Si", 0.5003, 0.3337, 0.0507], ["Si", 0.6655, 0.6656, 0.0503], ["Si", 0.8321, 0.9993, 0.0517], ["Si", 0.6669, 0.167, 0.0507], ["Si", 0.8333, 0.4999, 0.0505], ["Si", 0.9995, 0.8314, 0.0515], ["Si", 0.9996, 0.334, 0.0506], ["C", 0.1667, 0.5, 0.0639], ["C", 0.3333, 0.8333, 0.0639], ["C", 0.1667, 1.0, 0.0639], ["C", 0.3333, 0.3333, 0.0639], ["C", 0.5, 0.6667, 0.0639], ["C", 0.5, 0.1667, 0.0639], ["C", 0.6667, 0.5, 0.0639], ["C", 0.8333, 0.8333, 0.0639], ["C", 0.6667, 1.0, 0.0639], ["C", 0.8333, 0.3333, 0.0639], ["C", 0.0, 0.6667, 0.0639], ["C", 0.0, 0.1667, 0.0639], ["Si", 0.1667, 0.5, 0.1024], ["Si", 0.3333, 0.8333, 0.1024], ["Si", 0.1667, 1.0, 0.1024], ["Si", 0.3333, 0.3333, 0.1024], ["Si", 0.5, 0.6667, 0.1024], ["Si", 0.5, 0.1667, 0.1024], ["Si", 0.6667, 0.5, 0.1024], ["Si", 0.8333, 0.8333, 0.1024], ["Si", 0.6667, 1.0, 0.1024], ["Si", 0.8333, 0.3333, 0.1024], ["Si", 0.0, 0.6667, 0.1024], ["Si", 0.0, 0.1667, 0.1024], ["C", 0.1667, 0.6667, 0.1152], ["C", 0.3333, 0.0, 0.1152], ["C", 0.1667, 0.1667, 0.1152], ["C", 0.3333, 0.5, 0.1152], ["C", 0.5, 0.8333, 0.1152], ["C", 0.5, 0.3333, 0.1152], ["C", 0.6667, 0.6667, 0.1152], ["C", 0.8333, 0.0, 0.1152], ["C", 0.6667, 0.1667, 0.1152], ["C", 0.8333, 0.5, 0.1152], ["C", 0.0, 0.8333, 0.1152], ["C", 0.0, 0.3333, 0.1152], ["Si", 0.1667, 0.6667, 0.1536], ["Si", 0.3333, 0.0, 0.1536], ["Si", 0.1667, 0.1667, 0.1536], ["Si", 0.3333, 0.5, 0.1536], ["Si", 0.5, 0.8333, 0.1536], ["Si", 0.5, 0.3333, 0.1536], ["Si", 0.6667, 0.6667, 0.1536], ["Si", 0.8333, 0.0, 0.1536], ["Si", 0.6667, 0.1667, 0.1536], ["Si", 0.8333, 0.5, 0.1536], ["Si", 0.0, 0.8333, 0.1536], ["Si", 0.0, 0.3333, 0.1536], ["C", 1.0, 0.5, 0.1662], ["C", 0.1667, 0.8333, 0.1662], ["C", 0.0, 0.0, 0.1662], ["C", 0.1667, 0.3333, 0.1662], ["C", 0.3333, 0.6667, 0.1662], ["C", 0.3333, 0.1667, 0.1662], ["C", 0.5, 0.5, 0.1662], ["C", 0.6667, 0.8333, 0.1662], ["C", 0.5, 1.0, 0.1662], ["C", 0.6667, 0.3333, 0.1662], ["C", 0.8333, 0.6667, 0.1662], ["C", 0.8333, 0.1667, 0.1662], ["Si", 1.0, 0.5, 0.2047], ["Si", 0.1667, 0.8333, 0.2047], ["Si", 0.0, 0.0, 0.2047], ["Si", 0.1667, 0.3333, 0.2047], ["Si", 0.3333, 0.6667, 0.2047], ["Si", 0.3333, 0.1667, 0.2047], ["Si", 0.5, 0.5, 0.2047], ["Si", 0.6667, 0.8333, 0.2047], ["Si", 0.5, 1.0, 0.2047], ["Si", 0.6667, 0.3333, 0.2047], ["Si", 0.8333, 0.6667, 0.2047], ["Si", 0.8333, 0.1667, 0.2047], ["C", 0.1667, 0.6667, 0.2176], ["C", 0.3333, 0.0, 0.2176], ["C", 0.1667, 0.1667, 0.2176], ["C", 0.3333, 0.5, 0.2176], ["C", 0.5, 0.8333, 0.2176], ["C", 0.5, 0.3333, 0.2176], ["C", 0.6667, 0.6667, 0.2176], ["C", 0.8333, 0.0, 0.2176], ["C", 0.6667, 0.1667, 0.2176], ["C", 0.8333, 0.5, 0.2176], ["C", 0.0, 0.8333, 0.2176], ["C", 0.0, 0.3333, 0.2176], ["H", 0.1667, 0.6667, 0.2393], ["H", 0.3333, 0.0, 0.2393], ["H", 0.1667, 0.1667, 0.2393], ["H", 0.3333, 0.5, 0.2393], ["H", 0.5, 0.8333, 0.2393], ["H", 0.5, 0.3333, 0.2393], ["H", 0.6667, 0.6667, 0.2393], ["H", 0.8333, 0.0, 0.2393], ["H", 0.6667, 0.1667, 0.2393], ["H", 0.8333, 0.5, 0.2393], ["H", 0.0, 0.8333, 0.2393], ["H", 0.0, 0.3333, 0.2393], ["Ca", 0.9152, 0.1825, 0.6746], ["O", 0.8376, 0.6592, 0.5916], ["O", 0.5932, 0.0257, 0.8105], ["O", 0.989, 0.9826, 0.5914], ["O", 0.4973, 0.9956, 0.9657], ["Ca", 0.7778, 0.7886, 0.618], ["Nb", 0.7907, 0.5496, 0.8819], ["O", 0.8255, 0.658, 0.965], ["O", 0.5982, 0.5003, 0.8844], ["O", 0.2245, 0.1326, 0.7457], ["O", 0.114, 0.5895, 0.904], ["O", 0.4587, 0.7806, 0.7362], ["Nb", 0.2977, 0.6319, 0.8032], ["O", 0.2919, 0.5109, 0.7748], ["O", 0.5278, 0.1774, 0.75], ["O", 0.9471, 0.8841, 0.6893], ["Nb", 0.0894, 0.5577, 0.6676], ["O", 0.9529, 0.5883, 0.6531], ["O", 0.7713, 0.9379, 0.8439], ["O", 0.2597, 0.9066, 0.6401], ["O", 0.0919, 0.6017, 0.7456], ["O", 0.512, 0.9213, 0.6381], ["O", 0.6344, 0.3276, 0.591], ["O", 0.3494, 0.6896, 0.9668], ["O", 0.1554, 0.8072, 0.8531], ["Ca", 0.8448, 0.4766, 0.6124], ["O", 0.2503, 0.6519, 0.6382], ["O", 0.2778, 0.878, 0.7413], ["O", 0.1515, 0.3029, 0.9666], ["O", 0.8168, 0.1721, 0.5905], ["O", 0.7219, 0.2046, 0.6447], ["Ca", 0.4158, 0.5399, 0.8761], ["Nb", 0.7499, 0.0211, 0.8815], ["Nb", 0.4894, 0.3511, 0.6154], ["O", 0.6456, 0.676, 0.7145], ["Ca", 0.3135, 0.7788, 0.8827], ["O", 0.4344, 0.6796, 0.9134], ["Nb", 0.0134, 0.4065, 0.887], ["O", 0.9235, 0.493, 0.859], ["O", 0.8234, 0.0129, 0.6387], ["Ca", 0.0333, 0.916, 0.8794], ["O", 0.4954, 0.992, 0.5911], ["Ca", 0.7488, 0.3944, 0.6745], ["O", 0.0105, 0.847, 0.7428], ["O", 0.3224, 0.1522, 0.9676], ["Ca", 0.006, 0.6753, 0.9391], ["O", 0.482, 0.4967, 0.9658], ["O", 0.4351, 0.4, 0.734], ["Ca", 0.4412, 0.0703, 0.6662], ["Ca", 0.4767, 0.4954, 0.6806], ["Ca", 0.5296, 0.6291, 0.7552], ["O", 0.6694, 0.333, 0.9671], ["Ca", 0.1949, 0.3331, 0.7417], ["O", 0.8918, 0.7152, 0.9016], ["Nb", 0.3375, 0.8347, 0.6161], ["O", 0.9055, 0.0102, 0.895], ["O", 0.0091, 0.7244, 0.7961], ["O", 0.6429, 0.4517, 0.6395], ["O", 0.1126, 0.552, 0.8182], ["Ca", 0.9873, 0.1173, 0.9402], ["O", 0.344, 0.1877, 0.5889], ["Nb", 0.7003, 0.0549, 0.6202], ["Nb", 0.2734, 0.6823, 0.7234], ["Nb", 0.4234, 0.2209, 0.7277], ["O", 0.0193, 0.5102, 0.966], ["Nb", 0.0143, 0.6607, 0.8335], ["O", 0.0344, 0.4979, 0.591], ["O", 0.6443, 0.8351, 0.9655], ["O", 0.1971, 0.8433, 0.5901], ["O", 0.8202, 0.2115, 0.875], ["O", 0.7279, 0.9824, 0.6952], ["Nb", 0.1103, 0.7687, 0.7622], ["O", 0.3592, 0.4479, 0.635], ["O", 0.803, 0.4321, 0.9085], ["O", 0.9922, 0.3038, 0.9185], ["O", 0.1762, 0.853, 0.966], ["O", 0.1714, 0.4105, 0.8719], ["O", 0.8579, 0.6784, 0.8462], ["O", 0.3588, 0.8761, 0.9233], ["Nb", 0.3303, 0.0354, 0.9384], ["O", 0.3969, 0.6739, 0.8386], ["Nb", 0.0989, 0.0092, 0.7156], ["O", 0.1731, 0.3369, 0.5894], ["Ca", 0.7214, 0.218, 0.9362], ["O", 0.3313, 0.6607, 0.591], ["O", 0.0769, 0.3906, 0.6446], ["Nb", 0.4973, 0.8268, 0.9405], ["O", 0.8345, 0.1505, 0.9665], ["O", 0.665, 0.8644, 0.5918], ["O", 0.0558, 0.1561, 0.7097], ["O", 0.2824, 0.7869, 0.7885], ["O", 0.2744, 0.5209, 0.7091], ["Ca", 0.1755, 0.0308, 0.6167], ["Ca", 0.6171, 0.4594, 0.9394], ["O", 0.4966, 0.4956, 0.5897], ["Nb", 0.7427, 0.8221, 0.6896], ["O", 0.961, 0.4101, 0.6904], ["Ca", 0.495, 0.9626, 0.768], ["O", 0.1734, 0.0002, 0.9164], ["O", 0.3775, 0.2072, 0.6405], ["O", 0.5435, 0.9131, 0.865], ["O", 0.2761, 0.0633, 0.6989], ["O", 0.2165, 0.7277, 0.69], ["O", 0.5365, 0.2858, 0.6946], ["Ca", 0.1933, 0.4934, 0.9422], ["O", 0.5289, 0.759, 0.794], ["Nb", 0.2233, 0.4759, 0.6167], ["Nb", 0.5901, 0.879, 0.8284], ["O", 0.6478, 0.711, 0.6597], ["O", 0.4872, 0.1829, 0.9223], ["O", 0.656, 0.9833, 0.9166]]}, "definitions": "The barrier for holes is the channel's valence edge less the insulator's, and that for electrons is the insulator's conduction edge less the channel's. By our own rule, the glass's valence edge passes over one filled level for every 20 anions, which in oxides usually puts it 0.2 to 0.7 eV under the highest, and with nitrogen can put it further. Its conduction edge passes over up to as many empty levels that are spread over fewer than ten atoms.", "run_times": ["r²SCAN and HSE06 on the channel's crystal (8 atoms): 8 s on 16 vCPUs (Intel Xeon).", "melt, quench and vibrations of the glass with PET-MAD, 6 runs (99 atoms): 1,328 to 2,521 s each on 4 vCPUs (AMD EPYC, Intel Xeon).", "r²SCAN relaxation of the glass in the DFT code, 6 runs (99 atoms): 115 to 807 s each on 16 vCPUs (AMD EPYC, Intel Xeon).", "levels of the glass in the DFT code, once with HSE06 and twice with dielectric-dependent PBE0, 6 runs (99 atoms): 326 to 483 s each on 16 vCPUs (AMD EPYC, Intel Xeon).", "melt and quench of the insulator on the channel with PET-MAD, 10 runs (279 atoms): 787 to 3,043 s each on 16 vCPUs (AMD EPYC, Intel Xeon).", "r²SCAN relaxation of the stack in the DFT code, 10 runs (375 atoms): 302 to 831 s each on 16 vCPUs (Intel Xeon)."]}